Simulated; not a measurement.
{"material": "amorphous Zr₄₃Ti₃₈Nb₁₉ oxide", "nominal_atomic_percent": {"Nb": 6.14, "O": 67.69, "Ti": 12.28, "Zr": 13.89}, "how_its_cells_were_made": "The learned potential PET-MAD-S 1.6 cooled 6 melts of about 99 atoms (starting temperature 3400 to 3900 K) at 76 to 86 K/ps, with its pressure corrected to DFT's, to 45% of their starting temperature, and then to 300 K in a few ps. VASP, in r²SCAN+rVV10 without spin, then relaxed each glass's atoms and volume at 0 K. Springs kept the hot anions from pairing. So fast a quench leaves more disorder than a real glass has, and the composition may really crystallise or unmix.", "cells": 6, "density": {"method": "The volume that VASP's r²SCAN+rVV10 gave after the learned potential's quench.", "known_error": "It was 4% from the measured density (root mean square) in 45 oxide glasses and dense films.", "g_per_cm3": 4.76}, "thermal_conductivity": {"method": "Calculated by the harmonic theory of Allen and Feldman, in r²SCAN+rVV10 without spin, by our plane-wave PAW DFT code. That relaxed each cell's atoms again at its volume, to 0.003 eV/Å, and found its force constants by perturbation theory, at 500 eV and Γ. They were interpolated to 4×4×4 wavevectors, with the long-ranged forces of the Born charges. A mode's diffusivity sums its couplings to the others by the heat flux, and we gave that sum's delta function a Gaussian's standard deviation of 1.2 meV, which is four spacings of the lower half of the modes. The modes have Bose–Einstein statistics, and the structure is frozen at every temperature. Anharmonicity, the long free paths of sound waves, any electrons' heat and a film's interfaces are left out.", "known_error": "It usually reads low, and it failed its check on films. For about 55 bulk oxide glasses at room temperature, it gave a median 0.8 of the measured value, and 0.65 to 1.1 for eight in ten. About a quarter of those were measured as diffusivities, which we multiplied by our own heat capacities. For 19 oxide and nitride films the median was 0.8 too, but that range was 0.5 to 1.6, and it predicted the changes between one laboratory's films no better than assuming none. In–Zn and In–Ga–Zn oxides read 0.45 to 0.75, and no oxide of Hf or Zr could be checked. Other temperatures are nearly unchecked, and the cold values can be much lower still, as Si₃N₄'s was at 100 K.", "numerical_tests": "In tests on three to fourteen oxide cells each, other k-points, a higher cutoff or HSE06 moved the value at 300 K by under 2%. Twice the atoms moved Al₂O₃'s by 2%, and SiO₂'s by −1 ± 8%. VASP's force constants, with our own sum, agreed within 3% in two cells.", "cautions": ["Some of these results are doubtful; see the notes after them."], "at_300_k_w_per_m_k": 1.03, "its_standard_error_over_the_cells": 0.02, "by_cell_at_300_k_w_per_m_k": {"1": 1.1, "2": 1.04, "3": 1.09, "4": 0.97, "5": 0.954, "6": 1.05}, "thermal_diffusivity_at_300_k_mm2_per_s": 0.412, "by_temperature_w_per_m_k": {"100 K": 0.478, "150 K": 0.69, "200 K": 0.845, "250 K": 0.956, "300 K": 1.03, "400 K": 1.13, "500 K": 1.19, "600 K": 1.22}, "notes_on_the_results": {"cautions": ["In cell 3, some interpolated modes away from Γ are imaginary, and are left out."]}}, "minimum_thermal_conductivity": {"method": "Cahill and Pohl's formula, for comparison, with the speeds of sound from Voigt's averages of VASP's r²SCAN+rVV10 elastic constants. For those a learned potential proposed how the ions follow a strain.", "known_error": "For about 75 oxides and nitrides, the value at 300 K was a median 1.0 times the measured one, and 0.7 to 1.6 for eight in ten. Such cells' Young's moduli average about a fifth under the measured ones, so the speeds are probably a tenth low.", "longitudinal_and_transverse_speeds_km_per_s": [5.86, 3.11], "at_300_k_w_per_m_k": 1.1, "at_high_temperature_w_per_m_k": 1.3}, "thermodynamics": {"method": "Our harmonic sums over the same r²SCAN+rVV10 modes of our DFT code, at constant volume.", "known_error": "They weren't checked against measurements. They leave out anharmonicity, expansion, the glass transition and the configurational entropy.", "heat_capacity_j_per_g_k": {"100 K": 0.198, "150 K": 0.315, "200 K": 0.407, "250 K": 0.476, "300 K": 0.527, "400 K": 0.592, "500 K": 0.629, "600 K": 0.651}, "vibrational_entropy_at_300_k_j_per_k_and_mole_of_atoms": 18.1, "zero_point_energy_mev_per_atom": 71.7}, "vibrations": {"method": "Our sums over the same harmonic r²SCAN+rVV10 modes and Allen–Feldman diffusivities of our DFT code, with the cells pooled. A participation ratio is 1 where all atoms share a mode's energy equally.", "known_error": "They weren't checked against measurements. In four cells of various glasses, VASP's wavenumbers agreed within about 5 cm⁻¹ (root mean square). So small a cell describes the lowest band poorly, and overstates a localised mode's participation ratio.", "columns": ["per cent of the modes", "their mean diffusivity in mm²/s", "per cent of the conductivity at 300 K", "their mean participation ratio at Γ", "per cent of the infrared intensity at Γ, by the Born charges of every cell"], "by_wavenumber_per_cm": {"0 to 50": [1.1, 1.224, 4.3, 0.21, 0.1], "50 to 100": [4.9, 0.657, 10.4, 0.3, 0.8], "100 to 150": [7.9, 0.541, 13.5, 0.35, 1.7], "150 to 200": [8.9, 0.464, 12.8, 0.4, 3.2], "200 to 250": [8.9, 0.418, 11.1, 0.45, 5.8], "250 to 300": [9.0, 0.389, 9.9, 0.47, 9.8], "300 to 350": [8.5, 0.357, 8.1, 0.46, 9.8], "350 to 400": [7.7, 0.339, 6.6, 0.45, 11.7], "400 to 450": [7.6, 0.326, 5.9, 0.41, 10.9], "450 to 500": [7.0, 0.306, 4.6, 0.38, 11.6], "500 to 550": [6.0, 0.303, 3.6, 0.33, 8.0], "550 to 600": [5.0, 0.293, 2.6, 0.3, 7.8], "600 to 650": [4.3, 0.292, 2.0, 0.29, 6.8], "650 to 700": [3.0, 0.294, 1.3, 0.27, 3.9], "700 to 750": [2.5, 0.334, 1.1, 0.29, 2.5], "750 to 800": [2.9, 0.318, 1.1, 0.27, 1.8], "800 to 850": [2.2, 0.28, 0.6, 0.17, 1.8], "850 to 900": [1.7, 0.246, 0.4, 0.12, 1.7], "900 to 950": [0.8, 0.159, 0.1, 0.08, 0.5]}}, "dielectric_response": {"method": "Perturbation theory in r²SCAN+rVV10 by our DFT code, on a shifted 2×2×2 mesh, with the ions' part from the harmonic modes at Γ. One soft mode can dominate that part in a cell, so these are medians over every cell.", "known_error": "These weren't themselves checked against measurements. In 356 oxide cells both constants were a median 2% above those of a method in VASP, whose static constant erred by about 25% against measured oxides. That one was 1.6 to 1.8 times too high for five of nine films with much La or Zr, and only 0.4 to 0.6 of the four highest measured constants, those of Nb₂O₅, SrTa₂O₆, LaLuO₃ and a bismuth borate.", "electronic_dielectric_constant": 5.07, "static_dielectric_constant": 26.4, "mean_born_charges_e": {"Nb": 6.05, "O": -2.61, "Ti": 5.06, "Zr": 5.52}}, "run_times": ["r²SCAN+rVV10 relaxation, perturbation theory with a field and Allen–Feldman sums in our DFT code, 6 runs (96 to 102 atoms): 471 to 607 s each on 16 vCPUs (AMD EPYC)."]}